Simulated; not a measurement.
{"formula": "PtCu6Ag", "space_group": "P4/mmm", "property": "plasma frequency and Fermi velocity", "method": {"name": "r²SCAN", "program": "The DFT code and BoltzTraP2 26.3.1", "known_error": "In our tests on 28 metals, its plasma frequencies missed the measured ones by 13% in the median and were mostly too high, most of all in the magnets Fe and FeSn, at 1.7 and 2.6 times the measured."}, "notes": ["BoltzTraP2 interpolated the bands from 476 irreducible k-points. The sums over the Fermi surface are at 300 K, without spin–orbit coupling. The plasma frequency is Drude's, unscreened. All electrons are taken to have one mean free path λ, which isn't calculated. Correlations that make electrons heavier are left out."], "structure": {"cell": {"a": 3.716, "c": 7.361}, "sites": [["Pt", "1a", 0, 0, 0], ["Cu", "1c", 0.5, 0.5, 0], ["Cu", "1d", 0.5, 0.5, 0.5], ["Cu", "4i", 0, 0.5, 0.2459], ["Ag", "1b", 0, 0, 0.5]], "relaxed_in": "r²SCAN", "starting_structure": "a calculated one from the Alexandria database"}, "values": {"plasma_frequency_eV": 6.19, "rms_fermi_velocity_1e5_m_per_s": 8.78, "resistivity_times_mean_free_path_1e-16_ohm_m2": 11.8, "lowest_plasma_frequency_eV": 6.16, "highest_plasma_frequency_eV": 6.24, "resistivity_times_mean_free_path_along_best_axis_1e-16_ohm_m2": 11.5, "resistivity_times_mean_free_path_along_worst_axis_1e-16_ohm_m2": 12.0}, "ground_state": {"method": "r²SCAN", "program": "dft", "energy_above_hull_meV_per_atom": 45, "magnetic_order": "none"}, "notes_on_the_results": {"notes": ["The plasma frequency is 6.16 eV in the ab plane and 6.24 along c, with a root mean square of 6.19. On their own k-mesh, these sums have 0.24 states per eV and atom at the Fermi level.", "The resistivity times λ is 12.0 × 10⁻¹⁶ Ω m² in the ab plane and 11.5 along c, with a harmonic mean of 11.8."]}, "run_times": {"this_property": ["r²SCAN single point with band energies, 2 runs (8 atoms, 432 k-points): 18 s (bands at 90 k-points) and 18 s (bands at 195 k-points) on 4 vCPUs (AMD EPYC).", "r²SCAN single point with band energies, 3 runs (8 atoms, 432 k-points): from 10 s to 19 s (both of those: bands at 320 k-points) on 16 vCPUs (AMD EPYC), summing to 42 s.", "BoltzTraP2, band interpolation and Boltzmann transport, 3 runs (8 atoms, 7 bands): from 15 s (90 irreducible k-points) to 17 s (476 irreducible k-points) on 4 vCPUs (AMD EPYC), summing to 48 s.", "Together these used 17 vCPU-minutes."]}}